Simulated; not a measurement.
{"formula": "CmHBr2", "space_group": "P6_3/mmc", "property": "band gap", "method": {"name": "HSE06, without phonons or spin–orbit coupling, but for the values that name the coupling", "program": "dft", "known_error": "We have no test on such magnets, and in our tests on four magnetic dioxides of actinides HSE06 missed the measured gap by 0.3 eV on average."}, "notes": ["Whether the gap is direct is judged in the zone of the magnetic cell, which is twice as large as the crystal's primitive cell and folds its bands.", "That is with the moments along c, and is only an estimate, since a magnet's band edges may be other states in the two methods.", "The remaining notes are on the crystal's structure and ground state.", "Nearly all the compounds of Cm from which the hull is built are copies of like elements' compounds, so a missing competing phase is likelier than usual.", "r²SCAN+rVV10 can choose the wrong magnetic order, or give one to a crystal that really has none."], "values": {"band_gap_eV": 4.45, "gap_type": "direct", "least_direct_gap_eV": 4.45, "band_gap_with_spin_orbit_eV": 4.08}, "structure": {"cell": {"a": 3.907, "c": 14.011}, "sites": [["Cm", "2b", 0, 0, 0.25], ["H", "2c", "1/3", "2/3", 0.25], ["Br", "4f", "1/3", "2/3", 0.6116]], "relaxed_in": "r²SCAN+rVV10", "starting_structure": "a calculated one, made by putting other elements into a structure from the Materials Project or the Crystallography Open Database, with its cell estimated from like compounds, by learned potentials and a fit to DFT's volumes"}, "ground_state": {"method": "r²SCAN+rVV10", "program": "dft", "energy_above_hull_meV_per_atom": 0, "band_gap_eV": 3.1, "band_gap_with_spin_orbit_eV": 2.73, "magnetic_order": "antiferromagnetic"}, "notes_on_the_results": {"notes": ["The gap with spin–orbit coupling is HSE06's, less the 0.37 eV that the coupling takes from the gap in r²SCAN+rVV10 on this structure."]}, "run_times": {"this_property": ["HSE06 single point with band energies (16 atoms, 18 k-points, bands at 6 k-points, spin-polarised): 2.0 min on 16 vCPUs (AMD EPYC)."]}}